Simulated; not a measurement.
{"material": "amorphous SiO₂/largely crystalline HfO₂ with an oxide layer of 75% Pr and 25% Ba", "family": "dipole layers between amorphous silica and largely crystalline hafnia", "design": {"dopant": "Ba", "codopant": "Pr", "share": 75}, "added_cations_1e14_per_cm2": {"Ba": 1.81, "Pr": 5.44}, "method": "Learned potentials made this structure. NEP89 quenched the two films, and PET-MAD relaxed them, and then, with every mass set to 25 u, melted the middle of the stack at 5000 K, held it at 3200 K for 4.5 ps, cooled it to 1400 K in 9 ps and then to 100 K, and relaxed it. r²SCAN in our DFT code at 500 eV (PAW, Γ point, dipole correction) then relaxed it for up to 12 steps, towards 0.12 eV/Å. Atoms tagged 0 stayed where the potentials put them, and those tagged 2 moved as one body. The undoped stacks' and crystalline oxides' values were calculated beforehand in our DFT code, with the same PAW files. A threshold shift is the vacuum step of a blank, which is the same stack with a layer of HfO₂, less this stack's. The learned potential is poor for open 4f shells, so it melted La in place of Pr, and only the DFT relaxation tells the two apart. There Pr is trivalent, with its 4f electrons held in the core, so their levels are left out of the gap.", "check_against_measurements": "This method missed its check: for six elements, differences between mean shifts were 0.32 V off, where 0.25 was allowed and predicting no change gives 0.44. That supports a large change's direction, and not its size. The other quantities are unchecked. No measured shift was compared for Ba. No measured shift was compared for Pr.", "limits": "There is no silicon channel, gate metal or fixed charge, and the layer was put at the interface by hand. The potentials have no explicit long-range electrostatics. PET-MAD's energies favour large dipoles more than r²SCAN's do, so it probably exaggerates differences between layers. The slab's free faces can set its gap. The melt's height is fixed by an assumed volume for each oxide, which the added thickness mostly repeats.", "note": "This is one small glass. Its step scatters from glass to glass by 0.6 to 1.2 V, depending on the layer, so only the mean of many is a prediction. A state's shares are as our DFT code divides it among the atoms, and another division would give other shares.", "caution": "Some of these results are doubtful; see the notes after them.", "zero_of_the_shifts": "The blank only adds HfO₂ to HfO₂, which should shift nothing, yet its vacuum step lies 0.26 ± 0.05 V from that of the stack with no layer, for an unknown cause. So the zero of these shifts is unsure by about that much, and those from the blank were mostly more negative than the measured ones.", "threshold_shift_of_all_cells_V": {"mean": -0.905, "standard_error": 0.081, "cells": 128, "mean_from_the_stack_with_no_layer": -0.641}, "r2SCAN": {"vacuum_step_hafnia_less_silica_eV": -0.837, "slab_gap_eV": 3.699, "highest_filled_state_shares": {"Si": 0.0, "O": 0.95, "Hf": 0.02, "Ba": 0.0, "Pr": 0.02}, "lowest_empty_state_shares": {"Si": 0.0, "O": 0.39, "Hf": 0.6, "Ba": 0.0, "Pr": 0.0}, "threshold_shift_V": -1.245, "largest_force_left_eV_per_angstrom": 0.593, "dopants": {"Ba": {"effective_coordination_number": 4.36, "oxygen_bond_angstrom": 2.663, "share_of_its_oxygens_on_Si": 0.75, "share_of_its_oxygens_on_Hf": 0.25}, "Pr": {"effective_coordination_number": 5.57, "oxygen_bond_angstrom": 2.412, "share_of_its_oxygens_on_Si": 0.52, "share_of_its_oxygens_on_Hf": 0.52}}, "Si_O_Si_bridges": 39, "oxygens_on_one_Si": 18, "O_O_bonds": 0}, "structure_from_the_learned_potentials": {"cell_angstrom": [10.5, 10.5, 30.0], "elements": "Si Si Si O O Si O Si O O O O O Si O Si O Si O O O Si O O Si O O O O O Si Si Si O Si Si O Si O O O O Si O Si O O O O O Si Si O O O Si Si O O O Si O O Si O O O O O O O O Hf O O O Hf O O O O O O O O O O O Hf Hf O O O O Hf O Hf Hf Hf Hf Hf O O O O Hf O Hf O Hf Hf O O O O Hf O O Hf O Hf Hf Hf O O Hf Hf O Hf Hf O O O O Hf O O O O O O O O O Ba O O Pr O Pr O O Pr O O O Pr O O Pr Pr Ba O", "tags": "1000001001111010101000100000111111001100000110100011111111101111011010001222122122122221111112211121212112121222112111222112211122122121112212211111111111111111111", "positions_angstrom": [[5.213, 5.858, 14.834], [4.351, 6.326, 9.054], [2.448, 8.462, 8.205], [2.838, 4.144, 6.365], [7.627, 9.33, 5.507], [5.653, 1.527, 7.955], [5.059, 0.899, 9.304], [7.677, 0.293, 6.202], [6.146, 0.677, 6.635], [0.182, 3.301, 12.636], [8.932, 5.253, 12.301], [4.109, 6.374, 10.657], [8.215, 7.674, 12.637], [7.079, 5.138, 6.308], [8.248, 10.033, 11.665], [1.261, 4.443, 6.615], [1.533, 5.383, 10.596], [0.442, 7.311, 6.556], [4.932, 9.243, 10.748], [1.574, 8.473, 6.822], [0.241, 3.421, 5.814], [9.214, 2.897, 6.13], [8.237, 2.699, 12.256], [8.537, 1.519, 5.471], [8.112, 7.9, 6.138], [5.745, 7.101, 8.896], [7.882, 7.853, 7.758], [10.353, 6.924, 8.007], [9.79, 3.963, 10.241], [0.359, 10.246, 11.387], [10.479, 7.804, 9.415], [9.452, 10.258, 10.622], [8.85, 6.65, 11.563], [10.233, 7.129, 10.897], [7.291, 6.694, 8.748], [4.309, 4.074, 7.044], [6.448, 9.372, 13.45], [9.063, 4.199, 19.659], [3.362, 9.729, 8.553], [4.557, 2.524, 7.356], [8.149, 4.062, 5.746], [8.451, 0.153, 7.62], [8.473, 1.536, 8.488], [9.495, 9.081, 9.493], [4.087, 10.263, 9.894], [7.405, 5.312, 7.899], [1.496, 8.322, 9.513], [3.285, 7.091, 8.12], [7.002, 2.208, 8.558], [9.685, 7.836, 5.703], [8.027, 9.301, 13.139], [9.327, 3.739, 11.796], [7.795, 6.62, 10.289], [5.208, 8.404, 16.973], [2.387, 9.122, 12.785], [1.875, 10.389, 11.96], [1.673, 2.804, 12.144], [9.162, 1.158, 9.886], [2.921, 0.373, 10.813], [4.376, 4.826, 8.478], [6.413, 7.358, 17.197], [6.015, 4.698, 14.061], [4.12, 5.175, 15.85], [0.883, 4.16, 9.83], [0.984, 4.418, 8.235], [2.78, 3.741, 12.858], [1.63, 2.834, 10.507], [9.368, 2.627, 7.728], [1.728, 5.809, 14.404], [7.318, 6.586, 5.573], [1.026, 5.926, 5.977], [5.529, 4.662, 6.118], [1.395, 10.057, 20.393], [3.857, 6.448, 22.706], [6.344, 1.201, 24.466], [3.857, 9.947, 22.708], [9.484, 1.141, 18.882], [6.386, 6.448, 22.509], [1.139, 6.444, 22.53], [2.623, 10.412, 18.668], [6.343, 4.699, 24.463], [3.544, 1.194, 24.526], [8.341, 2.663, 19.816], [8.784, 8.196, 24.529], [1.098, 4.694, 24.486], [6.344, 8.204, 24.459], [9.113, 2.941, 22.714], [10.476, 8.27, 20.868], [6.421, 9.737, 20.407], [3.549, 8.633, 18.238], [10.259, 4.522, 20.738], [2.29, 4.876, 20.29], [2.673, 1.225, 20.86], [6.386, 9.955, 22.505], [2.396, 6.445, 24.109], [0.064, 6.944, 18.652], [1.403, 6.703, 20.162], [1.512, 3.0, 20.401], [10.231, 1.192, 23.009], [0.015, 3.45, 16.865], [7.637, 9.946, 24.094], [9.22, 4.01, 15.478], [1.14, 9.946, 22.528], [9.322, 1.689, 17.0], [6.433, 6.411, 15.856], [2.395, 2.943, 24.109], [0.027, 1.158, 20.827], [10.228, 4.692, 23.012], [0.29, 2.762, 18.843], [7.636, 6.445, 24.096], [2.395, 9.945, 24.11], [9.113, 9.944, 22.712], [5.492, 2.766, 18.703], [2.708, 6.768, 18.392], [6.388, 2.944, 22.506], [4.012, 1.243, 19.33], [8.022, 10.31, 19.372], [7.7, 7.972, 20.394], [7.636, 2.942, 24.095], [3.544, 8.195, 24.525], [4.975, 4.697, 22.99], [6.436, 3.118, 20.401], [6.352, 6.463, 20.426], [1.141, 2.939, 22.527], [3.859, 2.946, 22.71], [9.205, 8.366, 19.101], [2.63, 3.757, 14.986], [3.995, 2.386, 15.088], [4.974, 8.199, 22.988], [4.976, 1.197, 22.989], [1.055, 2.556, 15.359], [1.1, 8.196, 24.486], [8.782, 4.692, 24.527], [5.203, 4.714, 20.806], [10.229, 8.195, 23.011], [5.094, 10.003, 18.968], [2.532, 8.37, 20.263], [5.531, 1.229, 20.852], [1.1, 1.197, 24.486], [8.786, 1.192, 24.528], [7.714, 4.918, 20.308], [9.114, 6.444, 22.717], [3.543, 4.696, 24.524], [5.209, 8.11, 20.869], [4.105, 9.958, 14.868], [9.113, 9.8, 14.169], [1.706, 4.61, 16.873], [7.142, 3.731, 16.148], [2.845, 2.758, 18.834], [2.265, 6.532, 12.353], [1.797, 1.3, 12.809], [5.862, 6.379, 18.447], [9.394, 1.648, 14.324], [9.101, 4.56, 18.099], [2.576, 8.679, 16.525], [7.229, 2.014, 14.864], [5.729, 7.607, 11.902], [7.894, 7.879, 17.595], [0.036, 9.896, 18.778], [1.215, 6.866, 16.342], [3.785, 4.726, 18.269], [5.699, 2.475, 12.917], [4.544, 6.952, 13.833]]}, "structure_after_r2SCAN": {"cell_angstrom": [10.5, 10.5, 30.0], "elements": "Si Si Si O O Si O Si O O O O O Si O Si O Si O O O Si O O Si O O O O O Si Si Si O Si Si O Si O O O O Si O Si O O O O O Si Si O O O Si Si O O O Si O O Si O O O O O O O O Hf O O O Hf O O O O O O O O O O O Hf Hf O O O O Hf O Hf Hf Hf Hf Hf O O O O Hf O Hf O Hf Hf O O O O Hf O O Hf O Hf Hf Hf O O Hf Hf O Hf Hf O O O O Hf O O O O O O O O O Ba O O Pr O Pr O O Pr O O O Pr O O Pr Pr Ba O", "tags": "1000001001111010101000100000111111001100000110100011111111101111011010001222122122122221111112211121212112121222112111222112211122122121112212211111111111111111111", "positions_angstrom": [[4.613, 6.187, 14.684], [4.351, 6.326, 9.054], [2.448, 8.462, 8.205], [2.838, 4.144, 6.365], [7.627, 9.33, 5.507], [5.653, 1.527, 7.955], [5.079, 0.884, 9.309], [7.677, 0.293, 6.202], [6.146, 0.677, 6.635], [-0.29, 2.916, 12.437], [8.97, 5.258, 12.244], [4.105, 6.283, 10.654], [8.22, 7.66, 12.712], [7.079, 5.138, 6.308], [8.221, 9.919, 11.555], [1.261, 4.443, 6.615], [1.354, 5.532, 10.482], [0.442, 7.311, 6.556], [4.849, 9.189, 10.737], [1.574, 8.473, 6.822], [0.241, 3.421, 5.814], [9.214, 2.897, 6.13], [7.704, 2.988, 11.928], [8.537, 1.519, 5.471], [8.112, 7.9, 6.138], [5.745, 7.101, 8.896], [7.882, 7.853, 7.758], [10.353, 6.924, 8.007], [9.655, 4.024, 10.105], [0.346, 10.38, 11.292], [10.493, 7.818, 9.406], [9.436, 10.258, 10.561], [8.858, 6.691, 11.593], [10.196, 7.294, 10.945], [7.291, 6.694, 8.748], [4.309, 4.074, 7.044], [6.368, 9.287, 13.316], [8.351, 4.663, 19.413], [3.362, 9.729, 8.553], [4.557, 2.524, 7.356], [8.149, 4.062, 5.746], [8.451, 0.153, 7.62], [8.473, 1.536, 8.488], [9.555, 9.13, 9.392], [4.077, 10.262, 9.895], [7.405, 5.312, 7.899], [1.518, 8.314, 9.528], [3.285, 7.091, 8.12], [7.002, 2.208, 8.558], [9.685, 7.836, 5.703], [7.951, 9.319, 13.08], [9.053, 3.745, 11.593], [7.797, 6.65, 10.3], [4.72, 8.705, 16.747], [2.258, 9.197, 12.67], [1.833, 10.51, 11.893], [1.347, 2.831, 12.186], [9.103, 1.189, 9.908], [2.948, 0.481, 10.789], [4.376, 4.826, 8.478], [5.889, 7.608, 16.922], [5.152, 4.848, 13.934], [3.37, 5.918, 15.71], [0.778, 4.236, 9.816], [0.984, 4.418, 8.235], [2.219, 3.95, 12.945], [1.502, 2.938, 10.554], [9.368, 2.627, 7.728], [1.154, 6.183, 14.159], [7.318, 6.586, 5.573], [1.026, 5.926, 5.977], [5.529, 4.662, 6.118], [0.753, 10.505, 20.064], [3.183, 6.889, 22.377], [5.67, 1.643, 24.136], [3.183, 10.388, 22.379], [8.801, 1.559, 18.593], [5.713, 6.889, 22.179], [0.466, 6.885, 22.2], [1.987, 10.826, 18.362], [5.67, 5.14, 24.134], [2.871, 1.635, 24.197], [7.66, 3.116, 19.515], [8.11, 8.637, 24.2], [0.425, 5.136, 24.156], [5.67, 8.645, 24.129], [8.44, 3.382, 22.385], [9.801, 8.688, 20.547], [5.748, 10.179, 20.07], [3.002, 9.084, 17.937], [9.589, 4.927, 20.441], [1.599, 5.316, 19.96], [1.997, 1.662, 20.531], [5.712, 10.396, 22.175], [1.722, 6.886, 23.78], [-0.502, 7.445, 18.294], [0.781, 7.166, 19.841], [0.798, 3.438, 20.044], [9.558, 1.634, 22.68], [-0.954, 3.941, 16.557], [6.963, 10.387, 23.764], [8.096, 4.093, 15.231], [0.467, 10.387, 22.199], [8.482, 2.027, 16.716], [5.919, 6.687, 15.57], [1.722, 3.384, 23.779], [-0.644, 1.608, 20.513], [9.555, 5.134, 22.682], [-0.414, 3.159, 18.457], [6.963, 6.887, 23.766], [1.722, 10.386, 23.78], [8.439, 10.385, 22.383], [4.868, 3.208, 18.351], [2.145, 7.245, 18.138], [5.715, 3.385, 22.177], [3.316, 1.698, 18.975], [7.37, 10.722, 19.089], [7.027, 8.398, 20.048], [6.963, 3.383, 23.766], [2.87, 8.636, 24.196], [4.301, 5.138, 22.66], [5.756, 3.558, 20.085], [5.697, 6.903, 20.11], [0.467, 3.38, 22.198], [3.186, 3.387, 22.381], [8.584, 8.798, 18.788], [1.842, 4.269, 15.016], [3.387, 3.243, 15.776], [4.3, 8.64, 22.658], [4.302, 1.638, 22.66], [0.227, 3.069, 15.126], [0.426, 8.638, 24.157], [8.109, 5.133, 24.198], [4.507, 5.144, 20.459], [9.556, 8.636, 22.682], [4.501, 10.506, 18.576], [1.882, 8.835, 20.01], [4.834, 1.676, 20.52], [0.426, 1.638, 24.157], [8.113, 1.633, 24.198], [7.041, 5.345, 20.136], [8.44, 6.886, 22.388], [2.869, 5.138, 24.195], [4.532, 8.553, 20.505], [4.118, 10.024, 14.538], [8.882, 10.036, 14.12], [0.857, 5.098, 16.665], [5.803, 3.485, 15.85], [2.147, 3.204, 18.546], [2.108, 6.796, 12.202], [1.825, 1.383, 12.794], [5.305, 6.63, 18.141], [8.557, 1.945, 14.212], [8.418, 5.112, 17.892], [2.152, 9.158, 16.201], [6.146, 1.906, 14.339], [5.751, 7.545, 11.85], [7.341, 8.205, 17.288], [-0.61, 10.346, 18.458], [0.738, 7.385, 16.098], [3.146, 5.143, 18.02], [5.166, 2.953, 12.215], [4.193, 7.286, 13.548]]}, "notes_on_the_results": {"known_limit": "Where our DFT code holds a lanthanide's 4f shell in the core, it uses pslibrary's PAW files with an added f projector. That projector was set by agreement with VASP, so a repeat in VASP isn't wholly independent. "}, "run_times": ["melt and quench of 2 cells with the learned potential PET-MAD, 64 runs (163 atoms): 4,009 to 5,451 s each on 4 vCPUs (AMD EPYC).", "r²SCAN relaxation in our DFT code, 128 runs (163 atoms): 138 to 1,197 s each on 16 vCPUs (AMD EPYC, Intel Xeon).", "HSE06 single point in our DFT code, 4 runs (163 atoms): 580 to 788 s each on 16 vCPUs (AMD EPYC)."]}